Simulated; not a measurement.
{"subject": "A step of wet etching: the Si–O bond of Si(CH₃)₃–OSiH₃, attacked in water by water, helped by NH₃, with 3 further water molecules", "context": "The cluster is a free molecule that stands for one site of a low-k organosilicate, with no lattice to hold it. The etchant is met in ammonia and the SC-1 clean. Clusters and etchants are crossed systematically, so this needn't be a workable etch, and one step's rate isn't a film's etch rate.", "cluster_smiles": "C[Si:1](C)(C)[O:2][SiH3]", "etchant_smiles": "[OH2:3].N", "numbered_atoms": "1 is the centre, 2 leaves it, and 3 or an atom like it attacks. Protons on N, O, S and halogens are free to move, so the names are of the starting forms.", "total_charge": 0, "method": {"search": "A learned potential (OrbMol-v2), with a correction for the solvent that we fitted to DFT, searched at random for the complexes, intermediates and saddles, with protons passing directly or by way of the other molecules. It kept only paths on which the named etchant breaks the named bond, though a water may bind the centre too, and which leave the cluster's other bonds whole. So an attack by another of the molecules, on another bond or on a capping group may be faster. Most of that search ran on a quicker network that we taught to copy the potential, which then refined the lowest. All structures are closed shells, so no path by way of radicals, or of the solid's own electrons and holes, was searched.", "structures_and_vibrations": "B3LYP-D4 in PySCF, in a C-PCM continuum of water with SMD's radii (but at least 2 Å for metals), then converged the lowest candidates, followed each saddle downhill to both its ends by relaxations in short steps, and gave the vibrations, by differences of its forces. Its basis is def2-SVP on H to F, and def2-TZVP on heavier atoms without the main groups' f functions, with diffuse functions on N, chalcogens and halogens. Every structure, vibration and energy here is from DFT or beyond. ", "energies": "Final energies are single points by PySCF, in the def2-TZVPD basis with density fitting, in SMD's continuum of water at 25 °C, with SMD18's radii for Br and I and at least 2 Å for each metal. Elements past Kr have def2's scalar-relativistic core potentials, and there is no other relativity, no spin–orbit coupling and no counterpoise correction. The second continuum is C-PCM, with 1.2 times the van der Waals radii (1.32 Å for H, and at least 2.4 Å for metals) and no surface tensions. The values in a vacuum are on the same structures. There most ions with two or more negative charges don't bind their last electrons, which only the basis holds in. CCSD(T) is a composite estimate of its basis limit in a vacuum, with ωB97M-V's solvation energy added: Hartree–Fock in quadruple zeta, MP2's correlation extrapolated from triple and quadruple zeta (both by PySCF), and Psi4's DLPNO-CCSD(T) less its local MP2 in triple zeta, with its normal cut-offs, but for a tight one on pairs and looser ones on triples. The bases are jun-cc-pV(n+d)Z for H, B to F and Al to Cl, cc-pwCVnZ for the d block, and aug-cc-pwCVnZ less its highest diffuse shell for the heavier p block, with core potentials from Cu on. The d block's outer cores and the heavier p block's d shells are correlated, and other cores are frozen. On 14 small reactions of ours, the local approximation was 0.014 eV (0.6% of their mean size) from canonical CCSD(T) on average, and at most 0.04 eV (3%), and bound every complex a little too weakly.", "charges_and_bond_orders": "Charges, Wiberg's bond orders (both in intrinsic atomic orbitals) and frontier levels are ωB97M-V's in SMD. Atoms are numbered by their lines in that point's own structure, and angles are in degrees.", "free_energies": "A free energy adds to each method's energy the zero-point and thermal terms of a rigid rotor and harmonic oscillator, with Grimme's free-rotor entropy for soft modes, at 1 mol/L. Each state is the lowest arrangement that was found for it, with no symmetry number or entropy of conformers, so values are for one bond. Changes of conformer and of hydrogen bonds, the moves of protons away from an intermediate's centre or within the reactants' and products' complexes, and a metal's uptake of water are all taken to be fast.", "barriers_and_rates": "The barrier is the largest rise in free energy along the path, from the separate reactants, their complex, or any intermediate that is reached before that rise's top. B3LYP-D4, with estimated thermal terms, judges which minima off the path are so reached. But where such a minimum seemed deep enough to raise the barrier, and its way in lay within about 30 kJ/mol of that top, ωB97M-V at 25 °C settles it for all methods. Every method's barrier is along the path that is lowest by ωB97M-V, which needn't be its own lowest. Rates are Eyring's, with no tunnelling or recrossing. The continuum is that of pure water at 25 °C at every temperature, which is a rough stand-in for a hot or concentrated bath, and its own entropy is counted in the energy. Bringing molecules together costs a gas's entropy here, so a barrier from the separate reactants probably grows too fast with temperature, by roughly 15 kJ/mol in 100 K, and these rates give no reliable activation energy."}, "known_errors": "These calculations missed their check against measurements, in every method. On 31 measured rates of molecules in water, ωB97M-V's barriers are 13 kJ/mol (17%) off on average, which is over a hundredfold in rate. It orders 49 of 53 clearly different pairs of molecules' rates rightly, but its differences are about as far off as the measured ones are large. Against 19 etch rates of Si, Ge and their compounds, each taken as one site's barrier, it's 27 kJ/mol (30%) off, and orders only 16 of 21 clear pairs rightly, so it doesn't predict selectivities. Its 22 activation energies are 30 kJ/mol (51%) too low on average. No molecule tested an oxidation, fluoride's attack on Si, or any bond of Si or Ge but Si–O, and nothing tested HfO₂, ZrO₂, a low-k film or any III–V compound but AlN. For Si–O bonds, ωB97M-V's barriers are 13 kJ/mol (19%) too high on average for four methylsiloxanes with H₃O⁺ and OH⁻, but 30 (30%) too low against six etch rates of silica. Water's own path also runs in such a bath, so a barrier above water's doesn't mean that this etchant slows the step. In our own tests, three new searches in place of the one, with an earlier and less thorough way of following them up, moved 102 barriers by 4 kJ/mol (6%) on average, 13 of them by over 10, and by at most 26. Converging and vibrating the structures again in a triple-zeta basis on every atom moved 21 smaller cases' barriers by 1.2 kJ/mol (1.4%) on average, and by at most 4. The forces leave out the grid's response. Adding it, on a finer grid, moved 34 structures' free energies by 0.3 kJ/mol on average (0.4% of a typical barrier), and by at most 3.", "separate_reactants": {"about": "The zero of every level is the cluster alone at 1 mol/L, and the etchant together with its waters at 1 mol/L, each in the continuum.", "cluster": {"centre": "Si2", "centre's_charge": 1.59, "centre's_neighbours": [{"atoms": "Si2–O5", "group": "O(Si), which leaves", "length_ang": 1.673, "bond_order": 0.7, "charge": -1.01, "hydrogen_bonds_accepted": 0}, {"atoms": "Si2–C1", "group": "CH₃", "length_ang": 1.865, "bond_order": 0.82, "charge": -0.92, "angle_from_the_leaving_atom": 108}, {"atoms": "Si2–C3", "group": "CH₃", "length_ang": 1.862, "bond_order": 0.84, "charge": -0.91, "angle_from_the_leaving_atom": 107}, {"atoms": "Si2–C4", "group": "CH₃", "length_ang": 1.865, "bond_order": 0.82, "charge": -0.92, "angle_from_the_leaving_atom": 108}], "highest_filled_eV": -10.222, "lowest_empty_eV": 1.002}, "etchant_with_its_waters": {"molecules": "NH₃ + 4 H₂O", "highest_filled_eV": -10.638, "imaginary_modes_counted_as_real_per_cm": ["34i"]}}, "mechanism": "direct: no adduct of the new group was found to lie on the path", "lowest_path_found": [{"point": "the reactants' complex", "molecules": "Si₂C₃H₁₂O + NH₃ + 4 H₂O", "free_energy_at_25_C_kJ_per_mol": {"ωB97M-V": 28.7, "PBE0-D3(BJ)": 25.5, "r²SCAN-D4": 26.3, "LC-ωPBE-D3(BJ)": 28.0, "ωB97M-V in C-PCM": 35.5}, "energy_without_thermal_terms_by_ωB97M-V_kJ_per_mol": -30.1, "centre": "Si2", "centre's_charge": 1.58, "centre's_neighbours": [{"atoms": "Si2–O5", "group": "O(Si), which leaves", "length_ang": 1.686, "bond_order": 0.68, "charge": -0.99, "hydrogen_bonds_accepted": 1}, {"atoms": "Si2–C1", "group": "CH₃", "length_ang": 1.861, "bond_order": 0.84, "charge": -0.9, "angle_from_the_leaving_atom": 107}, {"atoms": "Si2–C3", "group": "CH₃", "length_ang": 1.862, "bond_order": 0.84, "charge": -0.9, "angle_from_the_leaving_atom": 107}, {"atoms": "Si2–C4", "group": "CH₃", "length_ang": 1.864, "bond_order": 0.84, "charge": -0.91, "angle_from_the_leaving_atom": 108}]}, {"point": "saddle 1", "what": "Between the two ends of its descents, Si2–O7 forms, Si2–O5 breaks and H24 moves from O7 to N8.", "unstable_mode_per_cm": "888i", "that_mode_mostly_changes": ["O7–H24", "N8–H24"], "free_energy_at_25_C_kJ_per_mol": {"ωB97M-V": 93.4, "PBE0-D3(BJ)": 96.6, "r²SCAN-D4": 88.1, "LC-ωPBE-D3(BJ)": 93.9, "ωB97M-V in C-PCM": 102.6}, "energy_without_thermal_terms_by_ωB97M-V_kJ_per_mol": 34.7, "centre": "Si2", "centre's_charge": 1.49, "centre's_neighbours": [{"atoms": "Si2–O5", "group": "O(Si), which leaves", "length_ang": 1.888, "bond_order": 0.44, "charge": -1.0, "hydrogen_bonds_accepted": 2}, {"atoms": "Si2–C1", "group": "CH₃", "length_ang": 1.892, "bond_order": 0.83, "charge": -0.87, "angle_from_the_leaving_atom": 90}, {"atoms": "Si2–C3", "group": "CH₃", "length_ang": 1.888, "bond_order": 0.83, "charge": -0.87, "angle_from_the_leaving_atom": 92}, {"atoms": "Si2–C4", "group": "CH₃", "length_ang": 1.884, "bond_order": 0.84, "charge": -0.88, "angle_from_the_leaving_atom": 95}, {"atoms": "Si2–O7", "group": "OH", "length_ang": 2.024, "bond_order": 0.35, "charge": -0.83, "hydrogen_bonds_accepted": 1, "angle_from_the_leaving_atom": 176}], "other_changing_bonds": [{"atoms": "O7–H24", "length_ang": 1.24, "bond_order": 0.41}, {"atoms": "N8–H24", "length_ang": 1.27, "bond_order": 0.46}]}, {"point": "the products' complex", "molecules": "SiC₃H₁₀O + SiH₃O⁻ + NH₄⁺ + 3 H₂O", "free_energy_at_25_C_kJ_per_mol": {"ωB97M-V": 35.8, "PBE0-D3(BJ)": 25.4, "r²SCAN-D4": 21.5, "LC-ωPBE-D3(BJ)": 32.2, "ωB97M-V in C-PCM": 43.6}, "energy_without_thermal_terms_by_ωB97M-V_kJ_per_mol": -31.2, "centre": "Si2", "centre's_charge": 1.58, "centre's_neighbours": [{"atoms": "Si2–O5", "group": "O(Si), which leaves", "length_ang": 3.681, "bond_order": 0, "charge": -1.04, "hydrogen_bonds_accepted": 3}, {"atoms": "Si2–C1", "group": "CH₃", "length_ang": 1.866, "bond_order": 0.83, "charge": -0.91}, {"atoms": "Si2–C3", "group": "CH₃", "length_ang": 1.87, "bond_order": 0.82, "charge": -0.91}, {"atoms": "Si2–C4", "group": "CH₃", "length_ang": 1.869, "bond_order": 0.82, "charge": -0.91}, {"atoms": "Si2–O9", "group": "OH", "length_ang": 1.672, "bond_order": 0.74, "charge": -0.9, "hydrogen_bonds_accepted": 1}]}], "barrier": {"at_25_C_kJ_per_mol": {"ωB97M-V": 93.4, "PBE0-D3(BJ)": 96.6, "r²SCAN-D4": 88.1, "LC-ωPBE-D3(BJ)": 93.9, "ωB97M-V in C-PCM": 102.6}, "range_over_the_methods_kJ_per_mol": 14.5, "that_range_as_percent_of_ωB97M-V's_barrier": 16, "by_ωB97M-V_it_runs": "from the separate reactants to saddle 1", "its_parts_by_ωB97M-V_kJ_per_mol": {"energy_in_a_vacuum": 39.5, "the_continuum": -4.8, "zero_point_energy": 2.8, "thermal_enthalpy": -1.0, "minus_T_times_entropy": 56.9}, "the_same_rise_by_the_structures'_B3LYP-D4_kJ_per_mol": 109.6}, "rates": [{"celsius": 25, "barrier_by_ωB97M-V_kJ_per_mol": 93.4, "log10_of_the_rate_per_second_with_1_mol_per_L_of_etchant": {"ωB97M-V": -3.6, "PBE0-D3(BJ)": -4.1, "r²SCAN-D4": -2.6, "LC-ωPBE-D3(BJ)": -3.7, "ωB97M-V in C-PCM": -5.2}, "log10_of_the_dilute_rate_constant_from_the_separate_reactants_by_ωB97M-V_L_per_mol_s": -3.6}, {"celsius": 80, "barrier_by_ωB97M-V_kJ_per_mol": 103.9, "log10_of_the_rate_per_second_with_1_mol_per_L_of_etchant": {"ωB97M-V": -2.5, "PBE0-D3(BJ)": -3.0, "r²SCAN-D4": -1.7, "LC-ωPBE-D3(BJ)": -2.6, "ωB97M-V in C-PCM": -3.9}}], "another_path": {"mechanism": "associative: the centre takes a new group, and the bond breaks afterwards", "points": ["the reactants' complex", {"point": "saddle 2", "what": "Between the two ends of its descents, Si2–O9 forms and H28 moves from O9 to N8.", "unstable_mode_per_cm": "305i", "that_mode_mostly_changes": ["O9–H28", "N8–H28"], "free_energy_at_25_C_kJ_per_mol": {"ωB97M-V": 91.8, "PBE0-D3(BJ)": 92.3, "r²SCAN-D4": 85.4, "LC-ωPBE-D3(BJ)": 91.9, "ωB97M-V in C-PCM": 98.8}, "energy_without_thermal_terms_by_ωB97M-V_kJ_per_mol": 35.8, "centre": "Si2", "centre's_charge": 1.51, "centre's_neighbours": [{"atoms": "Si2–O5", "group": "O(Si), which leaves", "length_ang": 1.782, "bond_order": 0.54, "charge": -1.01, "hydrogen_bonds_accepted": 1}, {"atoms": "Si2–C1", "group": "CH₃", "length_ang": 1.882, "bond_order": 0.84, "charge": -0.87, "angle_from_the_leaving_atom": 96}, {"atoms": "Si2–C3", "group": "CH₃", "length_ang": 1.882, "bond_order": 0.84, "charge": -0.87, "angle_from_the_leaving_atom": 94}, {"atoms": "Si2–C4", "group": "CH₃", "length_ang": 1.878, "bond_order": 0.84, "charge": -0.89, "angle_from_the_leaving_atom": 99}, {"atoms": "Si2–O9", "group": "OH", "length_ang": 2.321, "bond_order": 0.22, "charge": -0.85, "hydrogen_bonds_accepted": 2, "angle_from_the_leaving_atom": 174}], "other_changing_bonds": [{"atoms": "N8–H28", "length_ang": 1.179, "bond_order": 0.56}, {"atoms": "O9–H28", "length_ang": 1.357, "bond_order": 0.32}]}, {"point": "intermediate 1", "what": "an adduct", "molecules": "Si₂C₃H₁₃O₂⁻ + NH₄⁺ + 3 H₂O", "free_energy_at_25_C_kJ_per_mol": {"ωB97M-V": 90.2, "PBE0-D3(BJ)": 92.9, "r²SCAN-D4": 86.5, "LC-ωPBE-D3(BJ)": 91.0, "ωB97M-V in C-PCM": 97.9}, "energy_without_thermal_terms_by_ωB97M-V_kJ_per_mol": 22.2, "centre": "Si2", "centre's_charge": 1.5, "centre's_neighbours": [{"atoms": "Si2–O5", "group": "O(Si), which leaves", "length_ang": 1.91, "bond_order": 0.42, "charge": -1.02, "hydrogen_bonds_accepted": 1}, {"atoms": "Si2–C1", "group": "CH₃", "length_ang": 1.895, "bond_order": 0.82, "charge": -0.88, "angle_from_the_leaving_atom": 90}, {"atoms": "Si2–C3", "group": "CH₃", "length_ang": 1.897, "bond_order": 0.82, "charge": -0.87, "angle_from_the_leaving_atom": 88}, {"atoms": "Si2–C4", "group": "CH₃", "length_ang": 1.891, "bond_order": 0.82, "charge": -0.88, "angle_from_the_leaving_atom": 93}, {"atoms": "Si2–O10", "group": "OH", "length_ang": 1.929, "bond_order": 0.42, "charge": -0.86, "hydrogen_bonds_accepted": 2, "angle_from_the_leaving_atom": 174}], "imaginary_modes_counted_as_real_per_cm": ["33i"]}, {"point": "saddle 3", "what": "Between the two ends of its descents, Si2–O5 breaks.", "unstable_mode_per_cm": "112i", "that_mode_mostly_changes": ["Si2–O5"], "free_energy_at_25_C_kJ_per_mol": {"ωB97M-V": 95.0, "PBE0-D3(BJ)": 97.0, "r²SCAN-D4": 91.6, "LC-ωPBE-D3(BJ)": 96.3, "ωB97M-V in C-PCM": 103.2}, "energy_without_thermal_terms_by_ωB97M-V_kJ_per_mol": 29.3, "centre": "Si2", "centre's_charge": 1.51, "centre's_neighbours": [{"atoms": "Si2–O5", "group": "O(Si), which leaves", "length_ang": 2.324, "bond_order": 0.21, "charge": -1.05, "hydrogen_bonds_accepted": 1}, {"atoms": "Si2–C1", "group": "CH₃", "length_ang": 1.881, "bond_order": 0.84, "charge": -0.88, "angle_from_the_leaving_atom": 84}, {"atoms": "Si2–C3", "group": "CH₃", "length_ang": 1.882, "bond_order": 0.84, "charge": -0.86, "angle_from_the_leaving_atom": 81}, {"atoms": "Si2–C4", "group": "CH₃", "length_ang": 1.879, "bond_order": 0.84, "charge": -0.88, "angle_from_the_leaving_atom": 86}, {"atoms": "Si2–O11", "group": "OH", "length_ang": 1.792, "bond_order": 0.55, "charge": -0.85, "hydrogen_bonds_accepted": 2, "angle_from_the_leaving_atom": 173}]}, "the products' complex"], "barrier_at_25_C_kJ_per_mol": {"ωB97M-V": 95.0, "PBE0-D3(BJ)": 97.0, "r²SCAN-D4": 91.6, "LC-ωPBE-D3(BJ)": 96.3, "ωB97M-V in C-PCM": 103.2}}, "net_reaction": {"about": "That bond's reaction with the neutral reagent, between separate molecules in the continuum with no explicit water, each at 1 mol/L but for water, which is pure. Against eight measured equilibria, ωB97M-V's net reactions are 28 kJ/mol (109%) too favourable for the four in which HF replaces a borate's OH, and 6 (47%) off on average for the rest.", "smiles": "C[Si](C)(C)O[SiH3] + O >> C[Si](C)(C)O + O[SiH3]", "free_energy_at_25_C_kJ_per_mol": {"ωB97M-V": 7.7, "PBE0-D3(BJ)": 8.8, "r²SCAN-D4": 7.4, "LC-ωPBE-D3(BJ)": 10.3, "CCSD(T)": 9.7, "ωB97M-V in C-PCM": 8.1}, "energy_without_thermal_terms_by_ωB97M-V_kJ_per_mol": 21.9}, "starts_in_the_search": 11432, "series": ["Si–OSiH₃, with OH or CH₃ on the centre, in which what changes is the number of CH₃ groups on the centre", "Si–OSiH₃, with F or CH₃ on the centre, in which what changes is the number of CH₃ groups on the centre", "Si–OSiH₃, with OSiH₃ or CH₃ on the centre, in which what changes is the number of CH₃ groups on the centre", "Si(CH₃)₂R–OSiH₃, in which what changes is the group R on the centre", "Si(CH₃)₃–OSiH₃ with each etchant"], "structures_ang": {"the separate cluster": ["C 0.764 1.252 1.228", "Si 0.421 -0.185 0.090", "C 1.201 -1.754 0.718", "C 0.972 0.202 -1.650", "O -1.230 -0.450 0.065", "Si -2.669 0.259 -0.264", "H 1.847 1.455 1.278", "H 0.409 1.042 2.251", "H 0.264 2.168 0.873", "H 2.298 -1.651 0.758", "H 0.963 -2.605 0.058", "H 0.844 -1.995 1.733", "H 0.472 1.108 -2.032", "H 0.740 -0.631 -2.334", "H 2.061 0.376 -1.682", "H -2.909 1.408 0.646", "H -3.740 -0.747 -0.069", "H -2.708 0.747 -1.667"], "the reactants' complex": ["C 0.677 1.604 -0.302", "Si 1.781 0.153 0.069", "C 2.495 -0.573 -1.489", "C 3.115 0.603 1.291", "O 0.822 -1.046 0.765", "Si 0.659 -1.821 2.210", "O -3.095 -0.295 -0.040", "N -2.119 0.832 2.292", "O -1.112 -1.979 -1.103", "O -0.946 -0.268 -3.292", "O -2.783 1.405 -2.121", "H 1.239 2.383 -0.845", "H 0.284 2.053 0.625", "H -0.177 1.301 -0.927", "H 1.698 -0.883 -2.183", "H 3.126 0.170 -2.005", "H 3.118 -1.454 -1.264", "H 3.746 -0.268 1.536", "H 2.685 0.993 2.228", "H 3.768 1.385 0.869", "H -0.565 -2.651 2.137", "H 1.834 -2.690 2.469", "H 0.533 -0.842 3.318", "H -2.717 0.095 0.804", "H -2.430 -0.952 -0.348", "H -2.086 0.184 3.083", "H -1.179 1.222 2.192", "H -2.726 1.605 2.578", "H -0.399 -1.706 -0.492", "H -0.984 -1.420 -1.905", "H -1.588 0.398 -2.940", "H -0.087 0.181 -3.282", "H -2.963 0.827 -1.329", "H -3.625 1.454 -2.598"], "saddle 1": ["C 1.216 -0.982 -0.883", "Si -0.498 -0.211 -0.667", "C -1.294 0.113 1.014", "C -1.593 0.030 -2.182", "O 0.258 1.517 -0.732", "Si 1.232 2.202 -1.856", "O -1.194 -2.106 -0.533", "N -0.051 -3.204 1.412", "O 1.649 1.512 1.677", "O 1.803 -1.130 2.604", "O -1.708 3.368 -0.076", "H 1.621 -0.681 -1.864", "H 1.914 -0.602 -0.123", "H 1.232 -2.080 -0.852", "H -0.823 -0.503 1.795", "H -2.357 -0.176 0.977", "H -1.236 1.161 1.336", "H -1.191 -0.542 -3.036", "H -1.675 1.083 -2.489", "H -2.609 -0.352 -1.990", "H 1.021 1.621 -3.209", "H 2.669 2.033 -1.509", "H 0.952 3.661 -1.931", "H -0.659 -2.676 0.430", "H -2.151 -2.136 -0.379", "H -0.708 -3.526 2.127", "H 0.585 -2.516 1.847", "H 0.505 -4.010 1.116", "H 1.152 2.050 2.311", "H 1.121 1.556 0.843", "H 1.698 -1.068 3.564", "H 1.719 -0.201 2.282", "H -1.593 4.084 -0.717", "H -1.007 2.711 -0.305"], "the products' complex": ["C 1.592 -2.658 -0.253", "Si 0.367 -1.632 0.711", "C -1.321 -1.685 -0.091", "C 0.248 -2.222 2.481", "O -0.729 1.881 0.777", "Si -1.685 2.111 2.056", "O 0.494 0.056 -3.055", "N -1.601 1.445 -1.693", "O 0.956 -0.067 0.696", "O 2.397 0.939 -1.300", "O 1.165 3.398 -0.405", "H 2.603 -2.582 0.181", "H 1.300 -3.721 -0.249", "H 1.644 -2.322 -1.302", "H -2.021 -0.992 0.404", "H -1.264 -1.416 -1.157", "H -1.745 -2.701 -0.020", "H -0.451 -1.593 3.057", "H -0.115 -3.262 2.526", "H 1.231 -2.183 2.979", "H -3.136 2.062 1.696", "H -1.477 1.071 3.111", "H -1.461 3.434 2.717", "H 1.264 0.330 -2.499", "H 0.401 -0.895 -2.893", "H -2.465 0.895 -1.697", "H -1.286 1.624 -0.679", "H -0.860 0.921 -2.210", "H -1.778 2.336 -2.166", "H 0.282 0.691 0.775", "H 3.321 0.648 -1.293", "H 1.961 0.501 -0.517", "H 0.450 2.908 0.081", "H 1.719 2.681 -0.770"], "saddle 2": ["C 0.451 1.252 -1.360", "Si -0.578 0.526 0.039", "C -0.091 -1.020 0.996", "C -2.396 0.999 0.043", "O 0.002 1.651 1.294", "Si -0.612 2.345 2.635", "O -3.135 -2.456 -0.687", "N 1.106 -2.274 -1.868", "O -1.095 -1.050 -1.585", "O 2.727 1.301 1.183", "O 3.293 -0.918 -0.400", "H 1.302 0.605 -1.619", "H 0.850 2.240 -1.081", "H -0.158 1.372 -2.269", "H 1.005 -1.123 1.018", "H -0.519 -1.952 0.604", "H -0.420 -0.901 2.041", "H -2.935 0.645 -0.846", "H -2.898 0.580 0.932", "H -2.500 2.096 0.094", "H -1.472 3.514 2.307", "H 0.511 2.818 3.486", "H -1.433 1.390 3.430", "H -2.362 -1.907 -1.032", "H -3.530 -1.910 0.008", "H 1.860 -1.774 -1.362", "H 1.378 -2.364 -2.850", "H 0.078 -1.705 -1.770", "H 1.025 -3.217 -1.476", "H -1.322 -0.605 -2.414", "H 1.755 1.458 1.273", "H 3.037 1.130 2.085", "H 3.997 -0.623 -0.997", "H 3.079 -0.124 0.148"], "intermediate 1": ["C -1.450 -1.190 0.546", "Si -0.135 -0.465 -0.610", "C 1.046 0.953 -0.168", "C -0.017 -1.250 -2.326", "O -1.387 0.853 -1.197", "Si -1.587 1.697 -2.565", "O 3.469 -1.648 -1.209", "N 1.440 -0.779 2.683", "O -2.152 2.036 1.086", "O 1.167 -1.668 0.152", "O -0.467 1.294 3.140", "H -2.474 -0.935 0.236", "H -1.365 -2.288 0.588", "H -1.313 -0.820 1.575", "H 0.601 1.592 0.610", "H 1.189 1.594 -1.053", "H 2.038 0.628 0.178", "H -1.011 -1.326 -2.797", "H 0.428 -2.256 -2.304", "H 0.610 -0.628 -2.989", "H -2.326 2.960 -2.278", "H -2.375 0.952 -3.590", "H -0.296 2.077 -3.211", "H 3.250 -1.264 -2.071", "H 2.602 -1.650 -0.709", "H 1.308 -1.522 3.377", "H 0.722 -0.034 2.834", "H 2.374 -0.376 2.810", "H -2.086 2.992 0.945", "H -1.880 1.626 0.216", "H 1.354 -1.184 1.692", "H 0.854 -2.584 0.149", "H -1.066 1.546 2.391", "H -1.063 1.069 3.870"], "saddle 3": ["C 0.019 -1.887 0.555", "Si 0.844 -0.283 0.022", "C -0.085 1.161 -0.748", "C 2.486 0.075 0.861", "O -0.146 0.562 1.947", "Si 0.267 1.848 2.818", "O -3.031 -0.963 -1.240", "N -2.623 -0.123 1.502", "O 2.935 0.880 -2.986", "O -0.869 -1.489 -2.902", "O 1.430 -0.889 -1.560", "H 0.690 -2.728 0.307", "H -0.917 -2.053 -0.002", "H -0.203 -1.930 1.629", "H 0.193 2.102 -0.252", "H -1.173 1.047 -0.642", "H 0.141 1.257 -1.821", "H 2.470 -0.217 1.922", "H 3.309 -0.467 0.367", "H 2.723 1.151 0.814", "H -0.915 2.454 3.514", "H 0.877 2.951 2.011", "H 1.263 1.540 3.893", "H -3.267 0.648 1.699", "H -3.575 -0.315 -1.712", "H -1.588 0.188 1.707", "H -2.872 -0.914 2.103", "H -2.734 -0.410 0.507", "H -2.249 -1.113 -1.827", "H 3.160 1.581 -2.357", "H -0.001 -1.270 -2.472", "H -0.901 -0.938 -3.698", "H 1.958 -1.700 -1.498", "H 2.383 0.245 -2.461"]}, "run_times": ["search by a learned potential (OrbMol-v2) plus a model of solvation (34 atoms): 1,091 s on 32 vCPUs (AMD EPYC).", "convergence of saddles, with the descents to their ends, by B3LYP-D4 in C-PCM water, in PySCF, 3 runs (34 atoms): 961 to 1,314 s each on 8 vCPUs (AMD EPYC).", "relaxation of the lowest candidates by B3LYP-D4 in C-PCM water, in PySCF, 4 runs (34 atoms): 58 to 719 s each on 8 vCPUs (AMD EPYC, Intel Xeon).", "vibrations by B3LYP-D4 in C-PCM water, in PySCF, 6 runs (34 atoms): 566 to 981 s each on 32 vCPUs (AMD EPYC, Intel Xeon).", "search by a learned potential (OrbMol-v2) plus a model of solvation, 3 runs (15 to 18 atoms): 20 to 433 s each on 16 vCPUs (AMD EPYC, Intel Xeon).", "relaxation of the lowest candidates by B3LYP-D4 in C-PCM water, in PySCF, 5 runs (3 to 18 atoms): 17 to 288 s each on 4 vCPUs (AMD EPYC).", "vibrations by B3LYP-D4 in C-PCM water, in PySCF (18 atoms): 165 s on 16 vCPUs (AMD EPYC).", "vibrations by B3LYP-D4 in C-PCM water, in PySCF, 4 runs (3 to 16 atoms): 7 to 267 s each on 4 vCPUs (AMD EPYC).", "search by a learned potential (OrbMol-v2) plus a model of solvation, 2 runs (3 to 6 atoms): 10 to 18 s each on 4 vCPUs (AMD EPYC).", "def2-TZVPD single points in PySCF, in four functionals in SMD water, and in ωB97M-V also in C-PCM and a vacuum, 6 runs (34 atoms): 564 to 1,052 s each on 8 vCPUs (AMD EPYC, Intel Xeon).", "def2-TZVPD single points in PySCF, in four functionals in SMD water, and in ωB97M-V also in C-PCM and a vacuum, 5 runs (3 to 18 atoms): 18 to 234 s each on 4 vCPUs (AMD EPYC)."]}